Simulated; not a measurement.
{"formula": "CdSnP2", "space_group": "I-42d", "property": "a U for most anions' p and metals' d shells, and the gap", "method": {"name": "ACBN0, starting from the crystal as relaxed in r²SCAN+rVV10", "program": "Octopus 16.4; Quantum ESPRESSO 7.5", "run_in": "PBEsol+U by ACBN0", "as_run": ["Octopus calculated a U, less its J, for each shell below, from its own orbitals and occupations by ACBN0, self-consistently in PBEsol, without spin or spin–orbit coupling and with no atom moved."], "by_quantity": ["band gap: PBEsol with ACBN0's U's"], "in_general": "ACBN0 gives most anions' p shells and most metals' filled or filling d shells a U, from their Hartree–Fock energy, self-consistently in PBEsol without spin–orbit coupling. Its orbitals aren't orthogonalised, which can change gaps by 1 eV. A magnet starts from its ground state's order, and its orbitals' states aren't searched. On 67 crystals, four magnetic, our tests missed measured gaps by 0.5 eV on average, and by up to 2.4. Octopus calculates the U's and the bands, and Quantum ESPRESSO checks the gap with the same U's. Our own scripts read the gaps from them."}, "notes": ["Octopus calculated a U, less its J, for each shell below, from its own orbitals and occupations by ACBN0, self-consistently in PBEsol, without spin or spin–orbit coupling and with no atom moved.", "Hubbard U: Cd 4d 14.50, Sn 4d 17.16 and P 3p 3.29 eV. No other shell gets one. A state counts towards a U by its share on that shell, so the U is smaller, often by half, where the shell's band mixes with another.", "The band edges were sought on the k-mesh, and at the ground state's own edges and nearest valleys."], "values": {"band_gap_by_ACBN0_in_eV": 1.07, "mean_U_of_the_most_electronegative_anion's_p_shell_by_ACBN0_in_eV": 3.3}, "structure": {"cell": {"a": 5.911, "c": 11.551}, "sites": [["Cd", "4a", 0, 0, 0], ["Sn", "4b", 0, 0, 0.5], ["P", "8d", 0.2571, 0.25, 0.125]], "relaxed_in": "r²SCAN+rVV10", "starting_structure": "a calculated one from the Materials Project"}, "notes_on_the_results": {"notes": ["Band gap: those U's give 1.07 eV (Quantum ESPRESSO, which checks it, gives 1.09 eV). It is direct. In plain PBEsol, on the same structure, the gap is 0.35 eV."]}, "run_times": {"this_calculation": ["Octopus, PBEsol ACBN0 self-consistent DFT+U ground state with a second run without U (8 atoms, 32 k-points, 42×36×42 real-space grid): 16 min on 16 vCPUs (Intel Xeon)."]}}